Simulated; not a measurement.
{"formula": "Ir2Cu3", "space_group": "R-3m", "property": "orbital make-up of the electronic states", "method": {"name": "r²SCAN, with Löwdin's projections of the states", "program": "our DFT code", "known_error": "In our tests on 61 crystals, our DFT code and VASP agreed within 0.05 eV on a centre and 1 point on a share nine times in ten, but another choice of orbitals often changes a share by 10 to 60% of itself, and typically moves a centre by 0.1 eV, or by 0.3 for an early metal's d and 0.7 for a metal's p."}, "notes": ["Our DFT code projects the states on free atoms' orbitals, made orthogonal by Löwdin's method, and our own script averages over energy, so counts and shares are approximate.", "A shell's centre is the mean energy of the middle 80% of its filled states, over all its element's atoms, and its marks are the means around their 10% and 90% points. Its count includes its share of the bonds, so a formally empty shell has one too.", "Energies are from the Fermi level, and states are counted down to −12 eV. A shell may have gaps between its marks, so its centre is a mean and needn't be a level. Weight in a distant band can pull a mark far out, and the centre too.", "Densities of states are of both spins, and are converged to about 5%, except beside narrow peaks and in dips. Those at the Fermi level are averaged over about 0.1 eV, so beside a steep edge they take in its tail.", "The rest of the states lies in shells that aren't named, such as most elements' outer s, or in no orbital, as between the atoms. Most metals' empty p shells aren't projected on, so their neighbours' counts and shares take in part of that weight.", "These states are calculated without spin–orbit coupling, which would split Ir 5d."], "caution": "The crystal's structure or ground state is in some doubt; see the notes after the results.", "values": {"filled_shells": {"Ir 5d": {"electrons_per_atom": 8.0, "centre_eV": -3.35, "lower_mark_eV": -6.2, "upper_mark_eV": -0.5}, "Cu 3d": {"electrons_per_atom": 9.7, "centre_eV": -2.78, "lower_mark_eV": -4.4, "upper_mark_eV": -1.4}}, "states_at_the_fermi_level_per_eV_per_atom": 0.71, "mean_states_per_eV_per_atom_in_ranges_from_the_fermi_level": {"−1.5 to 0 eV": 1.07, "−0.3 to 0 eV": 0.86, "0 to 0.3 eV": 0.63, "0 to 1.5 eV": 0.43}, "shares_at_the_fermi_level_percent": {"Ir 5d": 70, "Cu 3d": 18, "the rest": 12}, "states_at_the_fermi_level_per_eV_per_atom_of_its_element": {"Ir 5d": 1.25, "Cu 3d": 0.22}}, "structure": {"cell": {"a": 2.655, "c": 31.573}, "sites": [["Ir", "6c", 0, 0, 0.401], ["Cu", "3a", 0, 0, 0], ["Cu", "6c", 0, 0, 0.198]], "relaxed_in": "r²SCAN", "starting_structure": "a calculated one from the Alexandria database"}, "ground_state": {"method": "r²SCAN", "program": "our DFT code", "energy_above_hull_meV_per_atom": 69, "magnetic_order": "antiferromagnetic", "kind_of_order_is_decided_in_this_method": false}, "notes_on_the_results": {"notes": ["Within 1.5 eV of the Fermi level the density of states, per eV and atom and averaged over about 0.1 eV, is highest (1.65) at the lower end of that range. Within 1.5 eV of the Fermi level it is lowest (0.34) at the upper end of that range.", "The remaining notes are on the crystal's structure and ground state.", "The magnetic order is undecided, since the lowest states are too close to rank with confidence. DFT often gives a metal weak moments that the real one lacks, so this one's may not be real.", "Spin–orbit coupling takes the ground state's largest spin moment from 0.33 to 0.21 μB."]}, "run_times": {"this_property": ["Our DFT code, r²SCAN single point with density of states, 2 runs (10 atoms, 28×28×28 k-mesh for the density of states, spin-polarised): 6.2 min (15×15×15 k-mesh) and 13 min (23×23×23 k-mesh) on 16 vCPUs (Intel Xeon)."]}}